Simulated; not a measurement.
{"formula": "C6H5AgN2O2S", "space_group": "P2_12_12_1", "property": "relaxed structure and formation energy", "method": {"name": "r²SCAN+rVV10", "program": "dft", "known_error": "On molecular and organic crystals with hydrogen in our tests, none with a Hubbard U, it put 14 formation energies 0.1 eV per atom below their measured enthalpies, and made volumes 5% too small, on average. Its competing phases and elements may have used any of our builds. Put on one zero, their energies agreed within 0.13 meV per atom in nine of ten, but about one magnetic run in fifty ended in another state."}, "notes": ["The hull is built from a list of measured and predicted phases of these elements, in the same method. Most of those were relaxed by a learned potential and then loosely by DFT, which in a few left the potential's cell as it was.", "In our tests the cohesive energies of 22 transition metals missed by 0.4 eV per atom on average, and a compound carries its elements' errors in proportion.", "The formation energy leaves out zero-point energy, which matters with so much hydrogen.", "An organic compound can lie far above the hull and still keep, since its bonds change only over high barriers.", "The groups are judged by their atoms' distances, and leave out bonds to metals.", "A label such as C1 counts that element's sites, in the structure's order.", "The formation energy is relative to fcc Ag, graphite, O₂ molecules, N₂ molecules, H₂ molecules and orthorhombic S₈.", "Our list of phases has no other structure of this formula, so none was compared.", "r²SCAN+rVV10 puts Cu's and Ag's filled d levels too high, so such a compound's gap is typically 0.6 to 1.1 eV too narrow, and can close."], "values": {"formation_energy_eV_per_atom": -0.184, "energy_above_hull_meV_per_atom": 267, "cohesive_energy_eV_per_atom": 4.86, "band_gap_eV": 2.29, "gap_is_direct": false, "least_direct_gap_eV": 2.3, "density_g_per_cm3": 2.6, "volume_Å3_per_atom": 10.42, "magnetic_order": "none", "covalent_groups_of_non_metals_per_formula_unit": {"C6H5N2O2S": 1}, "dimensions_of_bonding": 2, "is_polar": false, "nearest_neighbours_Å": {"C–H": 1.08, "C–O": 1.25, "C–N": 1.33, "C–S": 1.75, "Ag–N": 2.26}, "neighbours": {"Ag": "1 N at 2.26 Å, 3 O (1 at 2.27, 1 at 2.49 and 1 at 2.59 Å) and 1 S at 2.78 Å [1 more S at 3.31 Å]", "C1 and C6": "1 H at 1.08 Å, 1 N at 1.33 to 1.34 Å and 1 C at 1.39 Å (N–C–C 122 to 123°)", "C2": "2 H at 1.09 and 1.10 Å (108° apart), 1 C at 1.53 Å and 1 S at 1.80 Å (C–C–S 116°)", "C3": "2 O at 1.25 and 1.27 Å (126° apart) and 1 C at 1.53 Å", "C4": "2 N at 1.33 and 1.34 Å (126° apart) and 1 S at 1.75 Å", "C5": "1 H at 1.08 Å and 2 C at 1.39 Å (C–C–C 117°)", "O1": "1 C at 1.25 Å and 1 Ag at 2.59 Å (C–O–Ag 116°)", "O2": "1 C at 1.27 Å and 2 Ag at 2.27 and 2.49 Å", "N1": "2 C at 1.34 Å (117° apart) and 1 Ag at 2.26 Å", "N2": "2 C at 1.33 Å (116° apart)", "H1, H2, H3, H4 and H5": "1 C at 1.08 to 1.10 Å", "S": "2 C at 1.75 and 1.80 Å (101° apart) and 1 Ag at 2.78 Å"}, "shortest_distances_of_other_pairs_Å": {"Ag–C": 3.04}, "lowest_mixture_of_other_formulas": [{"formula": "NH4CH2O2N", "space_group": "Ibam", "share_of_atoms": 0.324, "formation_energy_eV_per_atom": -0.731, "structure_is_from": "the Materials Project"}, {"formula": "C", "share_of_atoms": 0.324}, {"formula": "(NH4)2SO4", "space_group": "Pna2_1", "share_of_atoms": 0.221, "formation_energy_eV_per_atom": -0.92, "structure_is_from": "the Materials Project"}, {"formula": "Ag2S", "space_group": "P2_1/c", "share_of_atoms": 0.073, "formation_energy_eV_per_atom": -0.107, "structure_is_from": "the Materials Project"}, {"formula": "N2", "space_group": "P4_2/mnm", "share_of_atoms": 0.029, "formation_energy_eV_per_atom": -0.047, "structure_is_from": "the Materials Project"}, {"formula": "AgS2", "space_group": "Pa-3", "share_of_atoms": 0.029, "formation_energy_eV_per_atom": -0.093, "structure_is_by_analogy": true}], "energy_above_that_mixture_meV_per_atom": 267}, "measured": ["The calculation began from the structure of COD 2212296 (doi:10.1107/S1600536807000347).", "Measured: volume 11.01 Å³/atom (298 K, diffraction)."], "structure": {"cell": {"a": 4.956, "b": 7.248, "c": 19.721}, "sites": [["Ag", "4a", 0.0837, 0.1243, 0.2022], ["C", "4a", 0.0165, 0.5849, 0.0159], ["C", "4a", 0.0366, 0.3214, 0.6702], ["C", "4a", 0.121, 0.6403, 0.8256], ["C", "4a", 0.1263, 0.9711, 0.3833], ["C", "4a", 0.2189, 0.4524, 0.0127], ["C", "4a", 0.2325, 0.3285, 0.0661], ["O", "4a", 0.0178, 0.5039, 0.854], ["O", "4a", 0.1614, 0.3599, 0.2918], ["N", "4a", 0.0591, 0.3361, 0.118], ["N", "4a", 0.1553, 0.0963, 0.4322], ["H", "4a", 0.0054, 0.1858, 0.5243], ["H", "4a", 0.1367, 0.3309, 0.6212], ["H", "4a", 0.1174, 0.7801, 0.5693], ["H", "4a", 0.1929, 0.3211, 0.7096], ["H", "4a", 0.1442, 0.5529, 0.47], ["S", "4a", 0.1552, 0.0276, 0.8138]], "relaxed_in": "r²SCAN+rVV10", "before_relaxation": {"source": "a measured one from the Crystallography Open Database", "space_group": "P2_12_12_1", "cell": {"a": 5.071, "b": 7.297, "c": 20.238}, "sites": [["Ag", "4a", 0.0802, 0.1328, 0.2052], ["C", "4a", 0.0074, 0.5784, 0.018], ["C", "4a", 0.027, 0.3079, 0.6693], ["C", "4a", 0.1265, 0.6294, 0.8248], ["C", "4a", 0.134, 0.9763, 0.3828], ["C", "4a", 0.1992, 0.4461, 0.0159], ["C", "4a", 0.2122, 0.3278, 0.0693], ["O", "4a", 0.029, 0.4929, 0.8516], ["O", "4a", 0.1583, 0.3658, 0.2922], ["N", "4a", 0.0478, 0.3415, 0.1204], ["N", "4a", 0.1637, 0.0963, 0.4314], ["H", "4a", 0.0054, 0.1597, 0.5172], ["H", "4a", 0.0997, 0.3147, 0.6251], ["H", "4a", 0.1606, 0.764, 0.5694], ["H", "4a", 0.1744, 0.3025, 0.6998], ["H", "4a", 0.1851, 0.5637, 0.4804], ["S", "4a", 0.1516, 0.0166, 0.8151]]}}, "notes_on_the_results": {"notes": ["DFT reaches this structure both by itself and after a learned potential has taken the relaxation's first steps. No distortion of lower symmetry was looked for, except any that an order of spins or orbitals brings, so the crystal may be unstable against one.", "Its volume ends 5% smaller than in the measured structure from which it began. The calculation leaves out thermal and zero-point expansion.", "Through its 3 O, 1 N and 1 S, Ag shares corners with 2 Ag (Ag–O–Ag 122°). That count leaves out C.", "The strongest bonds, judged by their lengths, form layers, and the shortest contact between those is H–H at 2.28 Å. Between atoms other than H it is C–O at 3.25 Å.", "No moments survive from a start with parallel spins.", "The band gap is indirect, from a point near k = (0.29, 0, 0) to a point near k = (0.38, 0, 0). At their nearest, the two edges' k-points lie 0.12 Å⁻¹ apart. The least direct gap lies at a point near k = (0.38, 0, 0). Here k is in the reciprocal axes of the conventional cell."]}, "run_times": {"relaxation_and_ground_state": ["The learned potential PET-MAD, first guess at the structure, which DFT may not use (68 atoms): 24 s on 4 vCPUs (AMD EPYC).", "r²SCAN+rVV10 single point, 2 runs (68 atoms, 16 k-points, spin-polarised): 25 to 31 s each on 16 vCPUs (AMD EPYC).", "r²SCAN+rVV10 relaxation, 4 runs (68 atoms): from 31 s (12 k-points, 9 steps) to 48 s (16 k-points, 13 steps) on 16 vCPUs (AMD EPYC), summing to 2.6 min.", "r²SCAN+rVV10 single point with band energies, 2 runs (68 atoms, 16 k-points): 26 s (bands at 17 k-points) and 53 s (bands at 40 k-points) on 16 vCPUs (AMD EPYC).", "Together these used 79 vCPU-minutes."]}}